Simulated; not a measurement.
{"formula": "GaAl", "space_group": "P-1", "property": "electric field gradients and quadrupole couplings", "method": {"name": "r²SCAN", "program": "dft", "known_error": "In our tests on 74 crystals, 83 quadrupole couplings of various elements lay typically 10% from the measured ones, and within 25% four times in five, though small ones can be far off."}, "notes": ["The gradients are for atoms at rest. Vzz is the tensor's principal value of largest size. A coupling is the size of eQVzz/h, for the isotope's tabulated quadrupole moment Q (Stone, IAEA, INDC(NDS)-0833, 2021).", "The remaining notes are on the crystal's structure and ground state.", "The crystal's structure is within 0.1 Å of space group C2/m."], "caution": "Some of these results are doubtful; see the notes after them.", "values": {"sites": {"Ga": {"Vzz_1e21_V_per_m2": -2.35, "asymmetry": 0.07, "isotope": "69Ga", "quadrupole_coupling_size_MHz": 9.71, "highest_NQR_line_MHz": 4.86}, "Al": {"Vzz_1e21_V_per_m2": 0.38, "asymmetry": 0.18, "Vzz_axis": "at 35° to its shortest bond (to Ga)", "isotope": "27Al", "quadrupole_coupling_size_MHz": 1.34, "highest_NQR_line_MHz": 0.4}}}, "structure": {"cell": {"a": 2.9, "b": 4.835, "c": 5.014, "alpha": 100.01, "beta": 106.4, "gamma": 90.45}, "sites": [["Ga", "2i", 0.1211, 0.3618, 0.2427], ["Al", "2i", 0.3722, 0.1331, 0.7452]], "relaxed_in": "r²SCAN", "starting_structure": "a calculated one from the Alexandria database"}, "ground_state": {"method": "r²SCAN", "program": "dft", "energy_above_hull_meV_per_atom": 92, "magnetic_order": "none"}, "notes_on_the_results": {"notes": ["By Löwdin's projections, Al's p orbital along the axis of Vzz holds 0.62 electrons, and the two across it 0.64 each on average. These counts move charge from anions to cations, so they compare only between sites with like neighbours, and to about 0.03 electron. In our tests an imbalance of under 0.2 electron followed the gradient poorly.", "At Ga, a coarser mesh of k-points may change the gradient by up to a quarter, or by 0.04 × 10²¹ V/m² where it is small."]}, "run_times": {"this_property": ["r²SCAN single point with electric field gradients, 2 runs (4 atoms): 12 s (6,272 k-points) and 50 s (14,820 k-points) on 16 vCPUs.", "r²SCAN single point (4 atoms, 3,300 k-points): 9 s on 16 vCPUs (AMD EPYC).", "Together these used 19 vCPU-minutes."]}}